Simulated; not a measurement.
{"formula": "SiC", "space_group": "R3m", "property": "point defect", "of": {"defect": "Si on C's site", "site": ["C", "3a", 0, 0, 0.05]}, "method": {"name": "DD-RSH-CAM supercell at one k-point, with the atoms held where r²SCAN left them after a search in PBEsol, and corrected for its size", "program": "VASP 6.6.1, with our DFT code for the band gap and the permittivities, and pydefect 0.10.1 for the correction", "known_error": "This sort of defect wasn't checked systematically, but donors' levels deeper than 0.1 eV were 0.4 eV from measured ones on average, and anion vacancies' 0.2 eV."}, "notes": ["VASP then ran DD-RSH-CAM on four of the defect's structures and on the perfect cell, with the atoms held. Those are the states that were stable in r²SCAN or might become so, and the hybrid hasn't tested any other charge. The valence-band top is the perfect cell's highest level, moved by r²SCAN's step from its k-point to the true top, and the gap of 3.1 eV is DD-RSH-CAM's by our DFT code. DD-RSH-CAM's share of exact exchange falls from 100% at short range to 15% at long range, which is the inverse of the crystal's electronic permittivity, and is half way between at 0.3 Å.", "An electron that might trap itself beside it wasn't sought. Only the nearest neighbours are listed, so longer bonds may be left out.", "The remaining notes are on the crystal's structure and ground state.", "The gap in r²SCAN is typically 20 to 30% too narrow, by our tests."], "caution": "The crystal's structure or ground state is in some doubt; see the notes after the results.", "structure": {"cell": {"a": 3.078, "c": 37.775}, "sites": [["Si", "3a", 0, 0, 0], ["Si", "3a", 0, 0, 0.1334], ["Si", "3a", 0, 0, 0.2668], ["Si", "3a", 0, 0, 0.5334], ["Si", "3a", 0, 0, 0.7334], ["C", "3a", 0, 0, 0.05], ["C", "3a", 0, 0, 0.1833], ["C", "3a", 0, 0, 0.3167], ["C", "3a", 0, 0, 0.5835], ["C", "3a", 0, 0, 0.7835]], "relaxed_in": "r²SCAN", "starting_structure": "a calculated one from the Materials Project"}, "values": {"host_band_gap_eV": 3.08, "stable_charges": [1, 0], "transition_levels": [{"charges": "+1/0", "above_valence_band_eV": 0.55, "below_conduction_band_eV": 2.53}]}, "ground_state": {"method": "r²SCAN", "program": "our DFT code", "energy_above_hull_meV_per_atom": 0, "magnetic_order": "none"}, "notes_on_the_results": {"notes": ["Charges from +4 to −2 were calculated, in a supercell of 120 atoms whose images lie 10.7 Å apart. There, at one mean-value k-point, away from Γ, VASP relaxed 21 defect structures with PBEsol, and then, with r²SCAN, the best at each charge that the defect held. A relaxation stops, often at its first step in the second functional, once it is predicted to gain under 4 meV more in the first or 8 meV in the second, and that gain is counted. One that runs out of steps may have up to 50 meV left. The size correction (after Kumagai and Oba) uses a static permittivity of 9.8 to 10.3 by axis. Of three sites it is on the one that is lowest at a charge of 0, by 0.02 and 0.02 eV in PBEsol. Its other charges were started only there, and on another site its levels may differ. Of the five sites that C has, only three were calculated.", "As the Fermi level rises through the gap, the defect's charge goes from +1 to 0. (+1/0) lies 0.55 eV above the valence-band top and 2.53 eV below the conduction-band bottom. No negative state was found to be stable in the gap.", "Counting from the valence-band top, the study from r²SCAN's energies, in HSE06's gap of 2.9 eV, has (+1/0) at 0.59 eV. That puts (+1/0) 2.27 eV below HSE06's conduction-band bottom.", "At a charge of 0, it has 4 Si at 2.14 Å, where C had 4 Si at 1.89 Å. At a charge of +1, with one unpaired electron and 41% of the atoms' spin on one Si and two C, it has 4 Si at 2.15 to 2.20 Å, where C had 4 Si at 1.89 Å.", "The remaining notes are on the crystal's structure and ground state.", "Another structure of this formula is level with the crystal within the error of its estimate. The estimate rests on a stored DFT result in VASP's r²SCAN, shifted by a fit to the scale of our DFT code's r²SCAN. Only the shift depends on a structure that a learned potential relaxed."]}, "run_times": {"this_property": ["Our DFT code, r²SCAN DFPT permittivity and Born charges with their ground state (10 atoms, 121 k-points, 256-point k-mesh for the density and further k-points of its own for the field's response): 13 s on 16 vCPUs (AMD EPYC).", "Our DFT code, RPA@r²SCAN dielectric matrix at one q-point with its ground state (10 atoms, 16 k-points, 927 empty bands, 150 eV screening cutoff): 15 s on 16 vCPUs (AMD EPYC).", "Our DFT code, DD-RSH-CAM single point (10 atoms, 121 k-points): 3.4 min on 16 vCPUs (AMD EPYC).", "Our DFT code, DD-RSH-CAM's screened stand-in single point with band energies (10 atoms, 121 k-points, bands at 2 k-points): 3.7 min on 16 vCPUs (AMD EPYC).", "Our DFT code, r²SCAN single point (10 atoms, 121 k-points): 5 s on 4 vCPUs (AMD EPYC).", "Our DFT code, HSE06 single point with band energies (10 atoms, 121 k-points, bands at 2 k-points): 2.6 min on 16 vCPUs (AMD EPYC).", "Our DFT code, r²SCAN single point with band energies (10 atoms, 200 k-points, bands at 4 k-points): 7 s on 4 vCPUs (AMD EPYC).", "Our DFT code, r²SCAN DFPT Γ-point phonons, permittivity and Born charges with their ground state (10 atoms, 121 k-points, 256-point k-mesh for the density and further k-points of its own for the field's response): 18 s on 16 vCPUs (AMD EPYC).", "pydefect, finite-size charge corrections, 29 runs: 2 to 6 s each on 4 vCPUs, summing to 76 s.", "Its runs, timed or not, include those on the perfect crystal, and the semilocal search for the defect's structures."]}}